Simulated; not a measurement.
{"material": "amorphous Al₅₀Sc₅₀ oxide", "nominal_atomic_percent": {"Al": 20.0, "O": 60.0, "Sc": 20.0}, "how_its_cells_were_made": "The learned potential PET-MAD-S 1.6 cooled 6 melts of about 100 atoms (starting temperature 3400 to 3600 K) at 74 to 230 K/ps, with its pressure corrected to DFT's, to 45% of their starting temperature, and then to 300 K in a few ps. VASP, in r²SCAN+rVV10 without spin, then relaxed each glass's atoms and volume at 0 K. Springs kept the hot anions from pairing. So fast a quench leaves more disorder than a real glass has, and the composition may really crystallise or unmix.", "cells": 6, "density": {"method": "The volume that VASP's r²SCAN+rVV10 gave after the learned potential's quench.", "known_error": "It was 4% from the measured density (root mean square) in 45 oxide glasses and dense films.", "g_per_cm3": 3.46}, "thermal_conductivity": {"method": "Calculated by the harmonic theory of Allen and Feldman, in r²SCAN+rVV10 without spin, by our plane-wave PAW DFT code. That relaxed each cell's atoms again at its volume, to 0.003 eV/Å, and found its force constants by perturbation theory, at 500 eV and Γ. They were interpolated to 4×4×4 wavevectors, with the long-ranged forces of the Born charges. A mode's diffusivity sums its couplings to the others by the heat flux, and we gave that sum's delta function a Gaussian's standard deviation of 1.3 to 1.4 meV, which is four spacings of the lower half of the modes. The modes have Bose–Einstein statistics, and the structure is frozen at every temperature. Anharmonicity, the long free paths of sound waves, any electrons' heat and a film's interfaces are left out.", "known_error": "It usually reads low, and it failed its check on films. For about 55 bulk oxide glasses at room temperature, it gave a median 0.8 of the measured value, and 0.65 to 1.1 for eight in ten. About a quarter of those were measured as diffusivities, which we multiplied by our own heat capacities. For 19 oxide and nitride films the median was 0.8 too, but that range was 0.5 to 1.6, and it predicted the changes between one laboratory's films no better than assuming none. In–Zn and In–Ga–Zn oxides read 0.45 to 0.75, and no oxide of Hf or Zr could be checked. Other temperatures are nearly unchecked, and the cold values can be much lower still, as Si₃N₄'s was at 100 K.", "numerical_tests": "In tests on three to fourteen oxide cells each, other k-points, a higher cutoff or HSE06 moved the value at 300 K by under 2%. Twice the atoms moved Al₂O₃'s by 2%, and SiO₂'s by −1 ± 8%. VASP's force constants, with our own sum, agreed within 3% in two cells.", "at_300_k_w_per_m_k": 1.34, "its_standard_error_over_the_cells": 0.03, "by_cell_at_300_k_w_per_m_k": {"1": 1.45, "2": 1.21, "3": 1.35, "4": 1.36, "5": 1.3, "6": 1.36}, "thermal_diffusivity_at_300_k_mm2_per_s": 0.533, "by_temperature_w_per_m_k": {"100 K": 0.559, "150 K": 0.856, "200 K": 1.07, "250 K": 1.23, "300 K": 1.34, "400 K": 1.48, "500 K": 1.56, "600 K": 1.6}}, "minimum_thermal_conductivity": {"method": "Cahill and Pohl's formula, for comparison, with the speeds of sound from Voigt's averages of VASP's r²SCAN+rVV10 elastic constants. For those a learned potential proposed how the ions follow a strain.", "known_error": "For about 75 oxides and nitrides, the value at 300 K was a median 1.0 times the measured one, and 0.7 to 1.6 for eight in ten. Such cells' Young's moduli average about a fifth under the measured ones, so the speeds are probably a tenth low.", "longitudinal_and_transverse_speeds_km_per_s": [6.92, 3.82], "at_300_k_w_per_m_k": 1.3, "at_high_temperature_w_per_m_k": 1.6}, "thermodynamics": {"method": "Our harmonic sums over the same r²SCAN+rVV10 modes of our DFT code, at constant volume.", "known_error": "They weren't checked against measurements. They leave out anharmonicity, expansion, the glass transition and the configurational entropy.", "heat_capacity_j_per_g_k": {"100 K": 0.231, "150 K": 0.396, "200 K": 0.535, "250 K": 0.644, "300 K": 0.726, "400 K": 0.834, "500 K": 0.897, "600 K": 0.936}, "vibrational_entropy_at_300_k_j_per_k_and_mole_of_atoms": 15.3, "zero_point_energy_mev_per_atom": 80.2}, "vibrations": {"method": "Our sums over the same harmonic r²SCAN+rVV10 modes and Allen–Feldman diffusivities of our DFT code, with the cells pooled. A participation ratio is 1 where all atoms share a mode's energy equally.", "known_error": "They weren't checked against measurements. In four cells of various glasses, VASP's wavenumbers agreed within about 5 cm⁻¹ (root mean square). So small a cell describes the lowest band poorly, and overstates a localised mode's participation ratio.", "columns": ["per cent of the modes", "their mean diffusivity in mm²/s", "per cent of the conductivity at 300 K", "their mean participation ratio at Γ", "per cent of the infrared intensity at Γ, by the Born charges of every cell"], "by_wavenumber_per_cm": {"0 to 50": [0.5, 2.132, 2.7, 0.21, 0.1], "50 to 100": [2.8, 1.031, 7.6, 0.33, 0.5], "100 to 150": [5.5, 0.756, 10.8, 0.43, 1.3], "150 to 200": [7.5, 0.657, 12.5, 0.43, 2.0], "200 to 250": [8.3, 0.617, 12.5, 0.45, 3.3], "250 to 300": [8.4, 0.576, 11.3, 0.48, 4.6], "300 to 350": [8.0, 0.542, 9.6, 0.5, 8.0], "350 to 400": [8.1, 0.491, 8.2, 0.48, 9.8], "400 to 450": [7.9, 0.448, 6.8, 0.47, 10.1], "450 to 500": [7.1, 0.395, 5.0, 0.44, 11.2], "500 to 550": [6.3, 0.349, 3.5, 0.43, 10.0], "550 to 600": [5.3, 0.315, 2.5, 0.37, 9.1], "600 to 650": [4.9, 0.299, 2.0, 0.35, 7.1], "650 to 700": [4.8, 0.285, 1.6, 0.32, 6.1], "700 to 750": [4.3, 0.275, 1.3, 0.27, 4.7], "750 to 800": [3.8, 0.253, 0.9, 0.22, 4.3], "800 to 850": [3.2, 0.247, 0.7, 0.18, 3.7], "850 to 900": [2.2, 0.245, 0.4, 0.12, 2.5], "900 to 950": [1.0, 0.221, 0.1, 0.06, 1.5], "950 to 1000": [0.2, 0.032, 0.0, 0.03, 0.2]}}, "dielectric_response": {"method": "Perturbation theory in r²SCAN+rVV10 by our DFT code, on a shifted 2×2×2 mesh, with the ions' part from the harmonic modes at Γ. One soft mode can dominate that part in a cell, so these are medians over every cell.", "known_error": "These weren't themselves checked against measurements. In 356 oxide cells both constants were a median 2% above those of a method in VASP, whose static constant erred by about 25% against measured oxides. That one was 1.6 to 1.8 times too high for five of nine films with much La or Zr, and only 0.4 to 0.6 of the four highest measured constants, those of Nb₂O₅, SrTa₂O₆, LaLuO₃ and a bismuth borate.", "electronic_dielectric_constant": 3.55, "static_dielectric_constant": 13.7, "mean_born_charges_e": {"Al": 2.85, "O": -2.14, "Sc": 3.58}}, "notes_on_the_results": {"remarks": ["1 of the 6 melts showed Bragg peaks at first, and ended amorphous only when cooled again, faster."]}, "run_times": ["r²SCAN+rVV10 relaxation, perturbation theory with a field and Allen–Feldman sums in our DFT code, 6 runs (100 atoms): 380 to 440 s each on 16 vCPUs (AMD EPYC)."]}